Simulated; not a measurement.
{"material": "Pd₅B₂ on InAlP₂(001)", "family": "metallic compounds on III–V and II–VI semiconductors", "design": {"semiconductor": "InAlP2", "face": "(001)", "contact": "Pd5B2"}, "name": "Pd₅B₂ on InAlP₂(001)", "semiconductor": "InAlP2", "semiconductor_face": "(001)", "contact": "Pd5B2", "contact_structure": "relaxed from COD 1525620", "contact_space_group": "C2/c", "spin": "none, so any magnetic order is left out", "terminating_element": null, "segregated_element": null, "method": "Periodic cells of alternating semiconductor and contact, each with two interfaces and its own orientation of the contact, which takes the strain. The learned potential PET-MAD chose each cell's endings and arrangement. Our DFT code then relaxed all but the semiconductor's middle in r²SCAN (PAW, 480 eV). A barrier joins r²SCAN's Fermi level to the bulk's HSE06 band edges through the electrostatic potential in that middle, with spin–orbit coupling in the valence edge. It and the interface energy are means of the cell's two interfaces. The interface energy is against the bulk semiconductor and the strained contact, whose strain energy is the learned potential's, at the chemical potentials given, which are in the middle of any range that is left free, and against the pure element for any added atoms. That with no reservoir has each cell at the potentials that favour it least, of those that the two crystals allow with the difference between the two mixed elements held as given. A relaxation has settled once its forces are under 0.12 eV/Å and the next step promises under 0.03 eV, or once they are under 0.35 eV/Å and two steps have gained under 0.03 eV.", "check_against_measurements": {"summary": "This method failed its comparison with measurements on such contacts. Against 47 published barriers of cleanly laid contacts on III–V crystals, nearly all pure metals and two on an antimony-covered face, it was 0.30 eV off (root mean square), and 0.19 eV too low on average. The difference between two contacts on one crystal was 0.22 eV off, which is worse than the 0.17 eV of predicting none, though the difference between two semiconductors under one metal did beat that. These compounds, the ordered alloys and interface energies are unchecked. So these values are this method's, and aren't known to be a real contact's.", "properties": {}}, "notes": ["every interface is clean and at 0 K; the search lets the outer 3 to 4 Å of each crystal mix, which for a reactive metal can take up most or all of the contact, as that may be only 11 Å thick", "the search is short and can miss the lowest arrangement, and the barriers have no image lowering or band bending", "the k-mesh is shifted to leave out the zone's centre, so states at a band's very edge aren't sampled; a negative barrier means that the Fermi level lies in the band, and its size is rough", "VASP supplied the band edges' small steps from the k-mesh to the true extrema, and the spin–orbit shift", "the two mixed elements' chemical potentials differ as the energies of formation of InP and AlP do, or as nearly as the contact allows", "InAlP₂ is an ordered crystal, which stands for the alloy with equal parts"], "caution": "Some of these results are doubtful; see the notes after them.", "electron_barrier_eV": 1.16, "hole_barrier_eV": 1.07, "hse06_band_gap_eV": 2.23, "interface_energy_J_per_m2": 0.6, "interface_energy_with_no_reservoir_J_per_m2": 0.86, "values_are": "means over the cells", "cells_without_a_result": 0, "barrier_standard_error_eV": 0.07, "barrier_standard_error_is": "from the 0.14 eV by which such a contact's cells usually scatter", "chemical_potentials_against_the_elements_eV": {"In": -0.36, "Al": -1.1, "P": -0.36, "Pd": -0.19, "B": -0.47}, "cells": [{"contact_face": "(110)", "contact_strains_percent": [3.5, -3.4], "area_angstrom2": 112.7, "formula": "Al29B24In28P63Pd79", "electron_barrier_eV": 1.18, "hole_barrier_eV": 1.05, "interface_energy_J_per_m2": 0.51, "rough_electron_barriers_at_the_semiconductors_upper_and_lower_faces_from_the_field_in_its_middle_eV": [1.04, 1.33], "k_mesh": [6, 2, 1], "largest_force_eV_per_angstrom": 0.074, "relaxation_settled": true, "thickest_mixed_layer_angstrom": 1.9, "contact_atoms": 103, "contact_atoms_over_3.6_angstrom_from_the_semiconductors": 52, "structure_from_the_learned_potential": {"lattice_angstrom": [[4.012, 4.012, 0.0], [-16.047, 12.035, 0.0], [5.12, -2.837, 35.547]], "species": ["Pd", "Pd", "B", "B", "Pd", "B", "Pd", "Pd", "Pd", "B", "B", "B", "Pd", "Pd", "Pd", "Pd", "Pd", "Pd", "Pd", "Pd", "Pd", "Pd", "Pd", "Pd", "Al", "P", "Pd", "P", "P", "Pd", "P", "Pd", "P", "Pd", "Pd", "P", "P", "Pd", "In", "In", "In", "In", "In", "In", "In", "P", "P", "P", "P", "P", "P", "P", "Al", "Al", "Al", "Al", "Al", "Al", "Al", "P", "P", "P", "P", "P", "P", "P", "In", "In", "In", "In", "In", "In", "In", "P", "P", "P", "P", "P", "P", "P", "Al", "Al", "Al", "Al", "Al", "Al", "Al", "P", "P", "P", "P", "P", "P", "P", "In", "In", "In", "In", "In", "In", "In", "P", "P", "P", "P", "P", "P", "P", "Al", "Al", "Al", "Al", "Al", "Al", "Al", "P", "P", "P", "P", "P", "P", "P", "In", "In", "In", "In", "In", "In", "In", "P", "P", "P", "P", "P", "P", "P", "Al", "Al", "Al", "Al", "Al", "Al", "Pd", "Pd", "Al", "P", "P", "P", "Pd", "P", "P", "Pd", "P", "P", "Pd", "Pd", "Pd", "Pd", "Pd", "Pd", "Pd", "Pd", "Pd", "Pd", "Pd", "Pd", "B", "Pd", "Pd", "B", "Pd", "B", "Pd", "Pd", "Pd", "B", "B", "B", "Pd", "Pd", "Pd", "Pd", "Pd", "Pd", "B", "B", "B", "Pd", "Pd", "Pd", "Pd", "Pd", "Pd", "Pd", "Pd", "Pd", "B", "B", "B", "Pd", "Pd", "Pd", "Pd", "Pd", "Pd", "B", "B", "B", "Pd", "Pd", "Pd", "Pd", "Pd", "Pd", "Pd", "Pd", "Pd", "B", "B", "B", "Pd", "Pd", "Pd"], "cartesian_positions_angstrom": [[-3.121, 8.608, -15.183], [2.249, 4.552, -15.038], [-8.63, 10.065, -15.208], [2.095, 2.256, -14.976], [-8.76, 12.224, -14.88], [-3.139, 6.32, -15.03], [-1.648, 4.645, -14.62], [-7.116, 8.473, -14.993], [-12.384, 12.329, -14.558], [-12.157, 10.206, -14.6], [-6.704, 6.494, -14.38], [-1.318, 2.598, -14.247], [-4.871, 10.423, -14.255], [-10.136, 8.801, -14.175], [0.603, 6.449, -13.971], [-10.236, 14.225, -13.864], [0.8, 0.815, -13.953], [-4.528, 5.117, -13.832], [0.452, 3.451, -13.224], [-5.068, 7.898, -13.215], [-7.903, 10.211, -13.102], [-13.01, 14.55, -13.005], [-2.279, 6.865, -13.043], [-11.68, 10.417, -12.534], [2.246, 5.185, -12.455], [-11.525, 12.824, -12.396], [-6.842, 6.022, -12.333], [-7.116, 12.138, -12.112], [-4.242, 3.614, -12.008], [-1.91, 3.662, -11.851], [-6.737, 8.579, -11.794], [-9.435, 12.208, -11.777], [-15.843, 12.14, -11.765], [-13.614, 12.142, -11.603], [-8.961, 7.941, -11.561], [-3.573, 8.028, -11.492], [0.621, 3.993, -11.021], [-3.954, 5.747, -11.007], [-1.417, 5.818, -10.249], [-9.892, 10.147, -10.076], [1.941, 2.038, -9.856], [-5.972, 10.161, -9.85], [-9.911, 14.108, -9.922], [-1.993, 2.066, -9.702], [-6.252, 5.91, -9.699], [-3.935, 5.987, -8.468], [-11.892, 10.042, -8.379], [-11.99, 14.056, -8.382], [-8.012, 10.082, -8.311], [0.013, 1.943, -8.164], [-0.015, 6.057, -8.171], [-4.113, 10.043, -8.117], [-11.986, 12.039, -7.066], [-8.0, 12.089, -7.029], [-4.028, 7.94, -7.032], [-4.047, 4.092, -7.014], [-8.026, 8.105, -6.959], [-12.009, 15.976, -6.954], [-0.013, 3.994, -6.944], [-13.986, 12.025, -5.709], [-10.034, 8.037, -5.684], [-10.007, 12.051, -5.714], [-2.032, 8.025, -5.704], [-6.01, 8.011, -5.694], [2.012, 3.998, -5.677], [-2.042, 4.019, -5.691], [-10.03, 14.041, -4.14], [-6.018, 10.03, -4.14], [-10.03, 10.03, -4.14], [-2.006, 6.018, -4.14], [-6.018, 6.018, -4.14], [-14.041, 14.041, -4.14], [-2.006, 2.006, -4.14], [-12.035, 10.03, -2.588], [-4.012, 10.03, -2.588], [-8.024, 10.03, -2.588], [0.0, 6.018, -2.588], [-4.012, 6.018, -2.588], [-12.035, 14.041, -2.588], [0.0, 2.006, -2.588], [-12.035, 12.035, -1.294], [-8.024, 8.024, -1.294], [-8.024, 12.035, -1.294], [-4.012, 4.012, -1.294], [-4.012, 8.024, -1.294], [0.0, 0.0, -1.294], [0.0, 4.012, -1.294], [-14.041, 12.035, 0.0], [-10.03, 8.024, 0.0], [-10.03, 12.035, 0.0], [-2.006, 8.024, 0.0], [-6.018, 8.024, 0.0], [2.006, 4.012, 0.0], [-2.006, 4.012, 0.0], [-10.03, 14.041, 1.552], [-6.018, 10.03, 1.552], [-10.03, 10.03, 1.552], [-2.006, 6.018, 1.552], [-6.018, 6.018, 1.552], [-14.041, 14.041, 1.552], [-2.006, 2.006, 1.552], [-12.035, 10.03, 3.104], [-4.012, 10.03, 3.104], [-8.024, 10.03, 3.104], [0.0, 6.018, 3.104], [-4.012, 6.018, 3.104], [-12.035, 14.041, 3.104], [0.0, 2.006, 3.104], [-12.035, 12.035, 4.398], [-8.024, 8.024, 4.398], [-8.024, 12.035, 4.398], [-4.012, 4.012, 4.398], [-4.012, 8.024, 4.398], [0.0, 0.0, 4.398], [0.0, 4.012, 4.398], [-14.076, 11.991, 5.783], [-10.035, 8.033, 5.709], [-10.039, 11.969, 5.711], [-1.994, 8.059, 5.653], [-6.026, 8.058, 5.656], [2.028, 3.975, 5.724], [-1.99, 4.052, 5.654], [-1.94, 2.041, 7.167], [-6.008, 6.065, 7.17], [-1.923, 6.069, 7.185], [1.993, 2.0, 7.357], [-6.068, 10.03, 7.236], [-10.066, 9.995, 7.334], [-10.134, 13.922, 7.332], [-3.968, 6.152, 8.641], [-4.004, 9.982, 8.713], [-0.07, 2.467, 8.878], [-12.125, 13.631, 8.957], [0.111, 6.194, 8.702], [-8.01, 9.888, 8.878], [-12.073, 9.703, 8.892], [-3.83, 4.196, 9.9], [-12.684, 11.601, 10.132], [-3.697, 8.043, 10.036], [-8.031, 7.836, 10.11], [-7.992, 11.779, 10.332], [-0.051, 4.436, 10.253], [2.127, 2.979, 10.471], [-11.101, 14.956, 10.642], [-0.425, 1.04, 10.689], [-5.697, 4.141, 11.26], [-9.852, 7.99, 11.674], [-14.331, 12.877, 11.76], [-11.158, 9.892, 11.853], [-9.78, 11.892, 11.949], [-2.239, 4.677, 11.565], [-6.523, 6.194, 11.788], [-5.118, 8.068, 11.897], [1.776, 4.394, 12.313], [-1.745, 2.689, 12.599], [-12.117, 12.359, 12.43], [-7.392, 8.612, 12.336], [-0.248, 5.528, 12.502], [-13.846, 10.069, 12.944], [-7.738, 11.195, 13.003], [-5.056, 10.164, 12.95], [-2.674, 6.704, 12.78], [-12.676, 14.879, 13.179], [-4.328, 4.356, 13.255], [-9.504, 8.695, 14.03], [-14.523, 12.635, 14.026], [-7.312, 7.134, 13.961], [0.535, 3.305, 14.156], [-10.307, 11.281, 14.217], [-12.497, 11.162, 14.238], [-5.117, 7.174, 14.09], [-1.462, 2.964, 14.717], [-1.273, 0.964, 14.67], [-6.964, 5.023, 14.361], [-12.125, 9.131, 14.918], [-1.477, 7.278, 14.652], [-6.741, 11.354, 15.138], [-11.882, 15.317, 15.131], [-6.745, 9.127, 15.054], [-1.977, 4.915, 14.87], [-11.956, 13.087, 15.249], [-8.532, 6.791, 15.717], [-3.504, 2.411, 15.242], [-13.861, 10.846, 15.933], [-4.592, 8.548, 15.754], [0.935, 4.451, 15.897], [-9.883, 12.541, 15.978], [-3.018, 7.018, 16.103], [2.348, 2.794, 16.224], [-8.511, 10.731, 16.197], [-4.73, 4.702, 16.224], [0.498, 0.691, 16.804], [-10.21, 8.53, 16.893], [-5.999, 7.233, 16.841], [-0.64, 3.248, 16.711], [-11.23, 11.152, 17.016], [-8.059, 8.66, 16.988], [-2.729, 4.997, 16.906], [-13.414, 12.829, 17.017], [-3.754, 9.036, 17.724], [1.744, 5.011, 17.725], [-8.944, 12.926, 17.87], [-6.451, 9.836, 17.792], [-0.933, 5.867, 17.61], [-11.678, 13.862, 17.888], [-5.777, 5.487, 17.895], [-0.467, 1.974, 18.493], [-11.179, 9.833, 18.681], [-8.185, 7.494, 18.876], [-2.791, 3.605, 18.478], [-13.461, 11.622, 18.749], [-9.096, 10.098, 18.919], [-3.884, 6.084, 18.564], [1.646, 2.156, 18.861], [-10.964, 7.881, 19.607], [-5.686, 3.983, 19.294], [-0.196, 0.044, 19.47], [-5.553, 10.103, 19.739], [-0.159, 6.294, 19.602], [-10.818, 14.312, 19.803], [-5.572, 7.917, 19.597], [-0.124, 3.954, 19.636], [-10.845, 11.986, 19.746]]}, "structure_relaxed_in_r2scan": {"lattice_angstrom": [[4.012, 4.012, 0.0], [-16.047, 12.035, 0.0], [5.025, -2.827, 35.612]], "species": ["Pd", "Pd", "B", "B", "Pd", "B", "Pd", "Pd", "Pd", "B", "B", "B", "Pd", "Pd", "Pd", "Pd", "Pd", "Pd", "Pd", "Pd", "Pd", "Pd", "Pd", "Pd", "Al", "P", "Pd", "P", "P", "Pd", "P", "Pd", "P", "Pd", "Pd", "P", "P", "Pd", "In", "In", "In", "In", "In", "In", "In", "P", "P", "P", "P", "P", "P", "P", "Al", "Al", "Al", "Al", "Al", "Al", "Al", "P", "P", "P", "P", "P", "P", "P", "In", "In", "In", "In", "In", "In", "In", "P", "P", "P", "P", "P", "P", "P", "Al", "Al", "Al", "Al", "Al", "Al", "Al", "P", "P", "P", "P", "P", "P", "P", "In", "In", "In", "In", "In", "In", "In", "P", "P", "P", "P", "P", "P", "P", "Al", "Al", "Al", "Al", "Al", "Al", "Al", "P", "P", "P", "P", "P", "P", "P", "In", "In", "In", "In", "In", "In", "In", "P", "P", "P", "P", "P", "P", "P", "Al", "Al", "Al", "Al", "Al", "Al", "Pd", "Pd", "Al", "P", "P", "P", "Pd", "P", "P", "Pd", "P", "P", "Pd", "Pd", "Pd", "Pd", "Pd", "Pd", "Pd", "Pd", "Pd", "Pd", "Pd", "Pd", "B", "Pd", "Pd", "B", "Pd", "B", "Pd", "Pd", "Pd", "B", "B", "B", "Pd", "Pd", "Pd", "Pd", "Pd", "Pd", "B", "B", "B", "Pd", "Pd", "Pd", "Pd", "Pd", "Pd", "Pd", "Pd", "Pd", "B", "B", "B", "Pd", "Pd", "Pd", "Pd", "Pd", "Pd", "B", "B", "B", "Pd", "Pd", "Pd", "Pd", "Pd", "Pd", "Pd", "Pd", "Pd", "B", "B", "B", "Pd", "Pd", "Pd"], "cartesian_positions_angstrom": [[-3.006, 8.641, -15.245], [2.118, 4.45, -14.96], [-8.538, 10.045, -15.24], [2.145, 2.161, -15.016], [-8.622, 12.193, -14.916], [-3.034, 6.251, -15.01], [-1.48, 4.614, -14.523], [-7.054, 8.45, -15.094], [-12.326, 12.323, -14.539], [-12.094, 10.213, -14.646], [-6.573, 6.506, -14.364], [-1.346, 2.509, -14.439], [-4.764, 10.437, -14.292], [-10.074, 8.819, -14.193], [0.607, 6.537, -14.032], [-10.199, 14.086, -13.93], [0.91, 0.582, -14.243], [-4.476, 5.143, -13.834], [0.308, 2.925, -13.088], [-5.076, 7.921, -13.301], [-7.808, 10.169, -13.148], [-12.966, 14.6, -13.052], [-2.271, 6.888, -13.064], [-11.695, 10.409, -12.522], [1.924, 5.175, -12.459], [-11.564, 12.803, -12.318], [-6.813, 6.005, -12.319], [-7.121, 12.13, -12.139], [-4.238, 3.614, -11.997], [-1.929, 3.71, -11.735], [-6.688, 8.494, -11.718], [-9.44, 12.187, -11.808], [-15.912, 12.463, -12.066], [-13.714, 12.253, -11.668], [-8.961, 7.967, -11.596], [-3.668, 8.075, -11.485], [0.542, 3.919, -10.997], [-3.967, 5.777, -11.034], [-1.465, 5.902, -10.231], [-9.917, 10.14, -10.078], [1.939, 1.996, -9.777], [-5.974, 10.216, -9.869], [-9.881, 14.181, -9.986], [-2.011, 2.061, -9.662], [-6.249, 6.047, -9.69], [-3.94, 6.009, -8.439], [-11.915, 10.046, -8.366], [-11.96, 14.067, -8.377], [-8.013, 10.081, -8.326], [-0.003, 1.919, -8.134], [-0.047, 6.047, -8.167], [-4.126, 10.06, -8.114], [-11.991, 12.043, -7.06], [-8.018, 12.083, -7.029], [-4.033, 7.956, -7.016], [-4.064, 4.099, -7.006], [-8.038, 8.114, -6.95], [-12.018, 15.955, -6.928], [-0.032, 3.981, -6.935], [-13.991, 12.03, -5.699], [-10.049, 8.042, -5.681], [-10.016, 12.05, -5.707], [-2.038, 8.027, -5.693], [-6.019, 8.018, -5.689], [1.994, 3.997, -5.674], [-2.056, 4.017, -5.685], [-10.03, 14.041, -4.14], [-6.018, 10.03, -4.14], [-10.03, 10.03, -4.14], [-2.006, 6.018, -4.14], [-6.018, 6.018, -4.14], [-14.041, 14.041, -4.14], [-2.006, 2.006, -4.14], [-12.035, 10.03, -2.588], [-4.012, 10.03, -2.588], [-8.024, 10.03, -2.588], [0.0, 6.018, -2.588], [-4.012, 6.018, -2.588], [-12.035, 14.041, -2.588], [0.0, 2.006, -2.588], [-12.035, 12.035, -1.294], [-8.024, 8.024, -1.294], [-8.024, 12.035, -1.294], [-4.012, 4.012, -1.294], [-4.012, 8.024, -1.294], [0.0, 0.0, -1.294], [0.0, 4.012, -1.294], [-14.041, 12.035, 0.0], [-10.03, 8.024, 0.0], [-10.03, 12.035, 0.0], [-2.006, 8.024, 0.0], [-6.018, 8.024, 0.0], [2.006, 4.012, 0.0], [-2.006, 4.012, 0.0], [-10.03, 14.041, 1.552], [-6.018, 10.03, 1.552], [-10.03, 10.03, 1.552], [-2.006, 6.018, 1.552], [-6.018, 6.018, 1.552], [-14.041, 14.041, 1.552], [-2.006, 2.006, 1.552], [-12.035, 10.03, 3.104], [-4.012, 10.03, 3.104], [-8.024, 10.03, 3.104], [0.0, 6.018, 3.104], [-4.012, 6.018, 3.104], [-12.035, 14.041, 3.104], [0.0, 2.006, 3.104], [-12.035, 12.035, 4.398], [-8.024, 8.024, 4.398], [-8.024, 12.035, 4.398], [-4.012, 4.012, 4.398], [-4.012, 8.024, 4.398], [0.0, 0.0, 4.398], [0.0, 4.012, 4.398], [-14.069, 12.009, 5.77], [-10.036, 8.025, 5.708], [-10.036, 11.96, 5.704], [-1.999, 8.071, 5.654], [-6.03, 8.062, 5.661], [2.033, 3.99, 5.724], [-1.988, 4.074, 5.653], [-1.893, 2.062, 7.153], [-6.032, 6.069, 7.18], [-1.942, 6.085, 7.191], [2.044, 2.007, 7.349], [-6.084, 10.032, 7.246], [-10.059, 9.984, 7.336], [-10.131, 13.935, 7.287], [-3.993, 6.186, 8.658], [-4.021, 9.987, 8.73], [-0.02, 2.493, 8.881], [-12.071, 13.71, 8.959], [0.135, 6.247, 8.648], [-8.02, 9.885, 8.903], [-12.102, 9.766, 8.863], [-3.851, 4.211, 9.877], [-12.684, 11.693, 10.099], [-3.74, 8.062, 10.066], [-8.009, 7.829, 10.156], [-8.054, 11.831, 10.263], [-0.017, 4.494, 10.168], [2.153, 3.119, 10.483], [-11.09, 15.12, 10.629], [-0.408, 1.195, 10.78], [-5.706, 4.028, 11.234], [-9.951, 7.938, 11.539], [-14.273, 13.015, 11.776], [-11.096, 9.884, 11.917], [-9.822, 11.931, 11.936], [-2.165, 4.642, 11.445], [-6.394, 6.185, 11.733], [-5.039, 8.076, 12.043], [1.818, 4.456, 12.367], [-1.753, 2.727, 12.656], [-12.132, 12.321, 12.462], [-7.304, 8.58, 12.398], [-0.247, 5.447, 12.494], [-13.838, 10.069, 12.879], [-7.742, 11.21, 12.989], [-5.029, 10.245, 12.872], [-2.687, 6.597, 12.781], [-12.734, 14.832, 13.202], [-4.359, 4.311, 13.215], [-9.491, 8.728, 14.018], [-14.538, 12.544, 14.044], [-7.255, 7.067, 13.929], [0.521, 3.26, 14.208], [-10.332, 11.322, 14.247], [-12.597, 11.186, 14.296], [-5.106, 7.026, 14.198], [-1.488, 2.951, 14.828], [-1.295, 0.944, 14.679], [-7.037, 4.93, 14.266], [-12.141, 9.161, 14.885], [-1.481, 7.293, 14.624], [-6.695, 11.316, 15.061], [-11.931, 15.3, 15.16], [-6.659, 9.071, 15.086], [-2.027, 4.884, 14.886], [-12.021, 13.061, 15.325], [-8.478, 6.765, 15.655], [-3.564, 2.365, 15.243], [-13.902, 10.811, 15.997], [-4.558, 8.49, 15.77], [0.941, 4.423, 15.904], [-9.866, 12.522, 15.973], [-2.924, 7.046, 16.143], [2.335, 2.791, 16.314], [-8.444, 10.716, 16.141], [-4.701, 4.737, 16.174], [0.483, 0.687, 16.841], [-10.15, 8.509, 16.825], [-6.018, 7.226, 16.949], [-0.628, 3.258, 16.778], [-11.214, 11.118, 17.009], [-7.997, 8.621, 16.977], [-2.752, 5.028, 16.928], [-13.459, 12.84, 17.136], [-3.768, 9.017, 17.736], [1.73, 5.043, 17.726], [-8.949, 12.884, 17.862], [-6.413, 9.859, 17.821], [-0.94, 5.858, 17.668], [-11.67, 13.844, 17.947], [-5.774, 5.397, 17.848], [-0.445, 1.917, 18.538], [-11.087, 9.683, 18.506], [-8.185, 7.508, 18.93], [-2.818, 3.635, 18.505], [-13.441, 11.58, 18.816], [-9.065, 10.09, 18.84], [-3.925, 6.111, 18.572], [1.622, 2.066, 18.972], [-11.035, 7.88, 19.595], [-5.659, 4.0, 19.334], [-0.285, -0.021, 19.496], [-5.572, 10.132, 19.811], [-0.144, 6.277, 19.653], [-10.864, 14.315, 19.85], [-5.568, 7.963, 19.672], [-0.087, 3.965, 19.676], [-10.862, 11.943, 19.769]]}}, {"contact_face": "(110)", "contact_strains_percent": [3.5, -3.4], "area_angstrom2": 112.7, "formula": "Al28B24In29P62Pd77", "electron_barrier_eV": 1.11, "hole_barrier_eV": 1.12, "interface_energy_J_per_m2": 0.61, "rough_electron_barriers_at_the_semiconductors_upper_and_lower_faces_from_the_field_in_its_middle_eV": [1.17, 1.06], "k_mesh": [4, 2, 1], "largest_force_eV_per_angstrom": 0.08, "relaxation_settled": true, "thickest_mixed_layer_angstrom": 1.3, "contact_atoms": 101, "contact_atoms_over_3.6_angstrom_from_the_semiconductors": 54, "structure_from_the_learned_potential": {"lattice_angstrom": [[-8.024, -4.012, 0.0], [4.012, -12.035, 0.0], [-1.682, -4.284, 35.53]], "species": ["Pd", "Pd", "Pd", "B", "B", "B", "Pd", "Pd", "Pd", "Pd", "Pd", "Pd", "B", "B", "B", "Pd", "Pd", "Pd", "Pd", "Pd", "Pd", "Pd", "Pd", "Pd", "Pd", "Pd", "Pd", "P", "Pd", "P", "Pd", "P", "In", "P", "P", "P", "In", "In", "In", "In", "In", "In", "In", "P", "P", "P", "P", "P", "P", "P", "Al", "Al", "Al", "Al", "Al", "Al", "Al", "P", "P", "P", "P", "P", "P", "P", "In", "In", "In", "In", "In", "In", "In", "P", "P", "P", "P", "P", "P", "P", "Al", "Al", "Al", "Al", "Al", "Al", "Al", "P", "P", "P", "P", "P", "P", "P", "In", "In", "In", "In", "In", "In", "In", "P", "P", "P", "P", "P", "P", "P", "Al", "Al", "Al", "Al", "Al", "Al", "Al", "P", "P", "P", "P", "P", "P", "P", "In", "In", "In", "In", "In", "In", "In", "P", "P", "P", "P", "P", "P", "P", "Al", "Al", "Al", "Al", "Al", "Al", "Al", "Pd", "P", "Pd", "P", "Pd", "P", "P", "P", "P", "Pd", "P", "Pd", "Pd", "Pd", "Pd", "Pd", "Pd", "Pd", "Pd", "Pd", "Pd", "Pd", "Pd", "B", "Pd", "B", "B", "Pd", "Pd", "Pd", "Pd", "B", "B", "Pd", "B", "Pd", "Pd", "Pd", "Pd", "Pd", "B", "B", "B", "Pd", "Pd", "Pd", "Pd", "Pd", "Pd", "B", "B", "B", "Pd", "Pd", "Pd", "Pd", "Pd", "Pd", "Pd", "Pd", "Pd", "Pd", "Pd", "Pd", "B", "B", "B", "Pd", "Pd", "Pd", "Pd", "Pd", "Pd", "B", "B", "B", "Pd", "Pd", "Pd"], "cartesian_positions_angstrom": [[-4.693, -10.065, -15.216], [1.941, -11.419, -15.188], [-3.317, -4.794, -15.138], [-3.566, -12.168, -15.184], [-2.174, -6.84, -15.045], [-0.831, -1.551, -14.996], [-6.665, -6.464, -14.674], [-1.288, -13.182, -14.799], [-0.019, -7.771, -14.767], [0.916, -5.195, -14.269], [-5.74, -3.902, -14.259], [-0.495, -10.508, -14.267], [1.274, -9.449, -14.308], [-3.955, -2.815, -14.184], [-5.372, -8.05, -14.031], [-3.992, -13.962, -14.121], [-2.561, -8.605, -13.929], [-1.274, -3.289, -13.822], [-3.059, -11.402, -13.272], [0.985, -13.183, -13.172], [2.208, -7.809, -13.188], [-0.137, -0.711, -13.051], [-1.656, -6.132, -12.966], [-4.655, -6.504, -12.684], [-4.807, -9.286, -12.399], [1.755, -10.36, -12.414], [-3.709, -3.804, -12.349], [0.674, -6.367, -12.287], [-2.052, -14.091, -12.183], [-6.038, -4.456, -11.944], [0.849, -3.815, -11.873], [-4.203, -13.031, -11.941], [-0.744, -11.692, -11.827], [-2.899, -7.947, -11.735], [-1.489, -3.993, -11.529], [2.306, -12.394, -11.419], [-2.085, -9.918, -10.061], [-2.037, -6.031, -9.963], [-6.122, -9.492, -9.94], [-6.078, -6.252, -9.973], [2.089, -10.206, -9.788], [-1.987, -2.195, -9.702], [-1.963, -14.03, -9.667], [-4.059, -10.003, -8.409], [-4.061, -6.008, -8.377], [-0.022, -6.028, -8.34], [-0.022, -9.971, -8.359], [0.058, -2.011, -8.22], [-3.981, -2.014, -8.164], [-3.999, -14.05, -8.192], [-3.993, -8.014, -7.046], [0.023, -8.006, -7.016], [-4.04, -11.97, -7.014], [0.011, -4.039, -6.983], [-0.007, -11.956, -6.989], [-4.014, -4.069, -6.964], [0.006, -0.029, -6.93], [2.006, -8.015, -5.696], [-5.988, -8.038, -5.71], [-6.007, -4.02, -5.671], [-2.024, -12.018, -5.718], [-1.995, -8.023, -5.722], [-1.999, -4.025, -5.692], [1.99, -12.027, -5.686], [2.006, -10.03, -4.14], [2.006, -6.018, -4.14], [-6.018, -6.018, -4.14], [-2.006, -14.041, -4.14], [-2.006, -10.03, -4.14], [-2.006, -6.018, -4.14], [-2.006, -2.006, -4.14], [-4.012, -14.041, -2.588], [-4.012, -10.03, -2.588], [-4.012, -6.018, -2.588], [-4.012, -2.006, -2.588], [0.0, -10.03, -2.588], [0.0, -6.018, -2.588], [0.0, -2.006, -2.588], [-4.012, -12.035, -1.294], [-4.012, -8.024, -1.294], [-4.012, -4.012, -1.294], [0.0, -12.035, -1.294], [0.0, -8.024, -1.294], [0.0, -4.012, -1.294], [0.0, 0.0, -1.294], [2.006, -8.024, 0.0], [-6.018, -8.024, 0.0], [-6.018, -4.012, 0.0], [-2.006, -12.035, 0.0], [-2.006, -8.024, 0.0], [-2.006, -4.012, 0.0], [2.006, -12.035, 0.0], [2.006, -10.03, 1.552], [2.006, -6.018, 1.552], [-6.018, -6.018, 1.552], [-2.006, -14.041, 1.552], [-2.006, -10.03, 1.552], [-2.006, -6.018, 1.552], [-2.006, -2.006, 1.552], [-4.012, -14.041, 3.104], [-4.012, -10.03, 3.104], [-4.012, -6.018, 3.104], [-4.012, -2.006, 3.104], [0.0, -10.03, 3.104], [0.0, -6.018, 3.104], [0.0, -2.006, 3.104], [-4.012, -12.035, 4.398], [-4.012, -8.024, 4.398], [-4.012, -4.012, 4.398], [0.0, -12.035, 4.398], [0.0, -8.024, 4.398], [0.0, -4.012, 4.398], [0.0, 0.0, 4.398], [2.003, -8.062, 5.701], [-6.021, -7.984, 5.694], [-6.023, -3.981, 5.738], [-1.987, -12.122, 5.705], [-1.99, -8.052, 5.657], [-2.014, -4.008, 5.674], [1.99, -12.023, 5.708], [-1.827, -10.082, 7.162], [-2.018, -6.038, 7.176], [1.972, -6.01, 7.184], [-2.107, -2.009, 7.235], [2.018, -10.045, 7.309], [-6.02, -5.989, 7.295], [-2.022, -14.054, 7.398], [-3.906, -9.969, 8.552], [-0.102, -2.008, 8.76], [-0.033, -6.11, 8.72], [-3.944, -5.916, 8.799], [-4.089, -13.961, 8.971], [0.007, -14.021, 8.971], [0.021, -10.036, 8.968], [-3.821, -8.006, 9.861], [-0.116, -4.08, 9.971], [3.986, -12.08, 10.18], [-4.117, -11.656, 10.162], [0.071, -7.974, 10.246], [0.096, -12.001, 10.371], [-3.9, -3.988, 10.344], [-1.891, -10.235, 10.808], [-5.983, -8.279, 10.87], [-1.87, -1.588, 11.161], [-6.024, -4.636, 11.243], [-4.437, -13.797, 11.503], [-1.875, -7.793, 11.617], [-1.835, -4.022, 11.577], [-2.34, -12.49, 11.666], [1.995, -7.482, 11.591], [-0.519, -13.729, 12.122], [2.06, -11.481, 12.07], [-3.95, -8.629, 12.218], [-6.2, -6.649, 12.386], [1.51, -5.447, 12.801], [-0.0, -10.816, 12.866], [-1.444, -5.87, 12.955], [0.066, -0.402, 12.971], [-5.228, -4.042, 13.279], [-2.904, -11.042, 13.305], [-0.586, -3.337, 13.585], [-1.512, -8.663, 13.776], [-2.963, -13.867, 13.836], [2.535, -8.018, 13.833], [0.688, -9.006, 13.946], [-2.524, -1.272, 13.988], [-5.567, -7.76, 14.093], [-4.306, -2.345, 14.189], [-3.856, -6.587, 14.148], [2.338, -10.697, 14.41], [-2.992, -3.97, 14.793], [-4.362, -9.335, 14.853], [-0.849, -4.988, 14.883], [-3.4, -15.662, 14.883], [0.312, -7.049, 15.008], [-2.025, -10.407, 15.086], [-6.343, -5.831, 15.092], [-0.922, -12.495, 15.106], [1.177, -4.508, 15.592], [-0.002, -9.949, 15.679], [-5.453, -3.185, 15.82], [-4.279, -5.286, 15.795], [-5.707, -10.596, 15.761], [1.234, -11.992, 15.694], [-2.005, -6.252, 16.14], [-3.404, -11.661, 16.026], [-0.658, -0.873, 16.001], [-2.381, -9.003, 16.671], [-3.896, -14.327, 16.567], [-1.107, -3.654, 16.698], [0.629, -2.578, 16.855], [-0.679, -7.859, 16.851], [-2.137, -13.261, 16.853], [-4.624, -7.147, 16.875], [2.033, -8.429, 16.737], [-3.226, -1.774, 16.821], [-4.971, -9.897, 17.682], [1.672, -11.188, 17.611], [-3.652, -4.546, 17.702], [-6.387, -4.947, 17.76], [0.319, -6.224, 17.73], [-1.11, -11.592, 17.718], [-6.738, -7.713, 18.58], [-0.007, -9.01, 18.532], [-1.411, -14.347, 18.536], [-3.954, -8.236, 18.58], [2.613, -9.5, 18.536], [-2.615, -2.9, 18.55], [-0.878, -1.773, 18.71], [-2.163, -7.176, 18.83], [-3.623, -12.481, 18.749], [-1.359, -4.526, 19.375], [-2.666, -9.878, 19.309], [-4.022, -15.195, 19.258], [0.967, -5.585, 19.63], [-0.413, -10.859, 19.565], [-5.767, -4.154, 19.633], [-4.552, -6.308, 19.717], [2.052, -7.568, 19.812], [0.698, -12.898, 19.617]]}, "structure_relaxed_in_r2scan": {"lattice_angstrom": [[-8.024, -4.012, 0.0], [4.012, -12.035, 0.0], [-1.687, -4.316, 35.536]], "species": ["Pd", "Pd", "Pd", "B", "B", "B", "Pd", "Pd", "Pd", "Pd", "Pd", "Pd", "B", "B", "B", "Pd", "Pd", "Pd", "Pd", "Pd", "Pd", "Pd", "Pd", "Pd", "Pd", "Pd", "Pd", "P", "Pd", "P", "Pd", "P", "In", "P", "P", "P", "In", "In", "In", "In", "In", "In", "In", "P", "P", "P", "P", "P", "P", "P", "Al", "Al", "Al", "Al", "Al", "Al", "Al", "P", "P", "P", "P", "P", "P", "P", "In", "In", "In", "In", "In", "In", "In", "P", "P", "P", "P", "P", "P", "P", "Al", "Al", "Al", "Al", "Al", "Al", "Al", "P", "P", "P", "P", "P", "P", "P", "In", "In", "In", "In", "In", "In", "In", "P", "P", "P", "P", "P", "P", "P", "Al", "Al", "Al", "Al", "Al", "Al", "Al", "P", "P", "P", "P", "P", "P", "P", "In", "In", "In", "In", "In", "In", "In", "P", "P", "P", "P", "P", "P", "P", "Al", "Al", "Al", "Al", "Al", "Al", "Al", "Pd", "P", "Pd", "P", "Pd", "P", "P", "P", "P", "Pd", "P", "Pd", "Pd", "Pd", "Pd", "Pd", "Pd", "Pd", "Pd", "Pd", "Pd", "Pd", "Pd", "B", "Pd", "B", "B", "Pd", "Pd", "Pd", "Pd", "B", "B", "Pd", "B", "Pd", "Pd", "Pd", "Pd", "Pd", "B", "B", "B", "Pd", "Pd", "Pd", "Pd", "Pd", "Pd", "B", "B", "B", "Pd", "Pd", "Pd", "Pd", "Pd", "Pd", "Pd", "Pd", "Pd", "Pd", "Pd", "Pd", "B", "B", "B", "Pd", "Pd", "Pd", "Pd", "Pd", "Pd", "B", "B", "B", "Pd", "Pd", "Pd"], "cartesian_positions_angstrom": [[-4.694, -10.033, -15.223], [1.926, -11.378, -15.226], [-3.312, -4.764, -15.154], [-3.537, -12.177, -15.182], [-2.172, -6.804, -15.025], [-0.804, -1.552, -14.976], [-6.664, -6.456, -14.691], [-1.287, -13.155, -14.817], [-0.007, -7.775, -14.792], [0.923, -5.188, -14.26], [-5.725, -3.888, -14.278], [-0.48, -10.501, -14.231], [1.288, -9.438, -14.312], [-3.942, -2.786, -14.196], [-5.366, -8.017, -14.042], [-3.966, -13.996, -14.164], [-2.535, -8.594, -13.963], [-1.284, -3.302, -13.839], [-3.067, -11.388, -13.288], [1.012, -13.173, -13.172], [2.202, -7.814, -13.145], [-0.122, -0.755, -13.047], [-1.657, -6.149, -12.903], [-4.685, -6.496, -12.642], [-4.817, -9.266, -12.421], [1.775, -10.375, -12.429], [-3.697, -3.806, -12.36], [0.714, -6.343, -12.246], [-2.071, -14.096, -12.193], [-6.011, -4.476, -11.958], [0.872, -3.788, -11.859], [-4.184, -13.052, -11.971], [-0.751, -11.726, -11.81], [-2.866, -8.004, -11.741], [-1.465, -3.965, -11.534], [2.321, -12.393, -11.379], [-2.057, -9.92, -10.048], [-2.051, -6.038, -9.996], [-6.134, -9.47, -9.911], [-6.072, -6.22, -9.958], [2.062, -10.226, -9.784], [-2.009, -2.203, -9.694], [-1.969, -14.018, -9.671], [-4.061, -10.023, -8.423], [-4.041, -6.021, -8.382], [-0.053, -6.028, -8.346], [-0.036, -9.966, -8.341], [0.046, -2.007, -8.226], [-3.986, -2.023, -8.156], [-4.015, -14.048, -8.198], [-3.995, -8.034, -7.055], [0.009, -8.0, -7.007], [-4.05, -11.972, -7.008], [-0.001, -4.04, -6.989], [-0.014, -11.962, -6.984], [-4.016, -4.076, -6.965], [-0.002, -0.025, -6.931], [1.996, -8.013, -5.69], [-5.996, -8.036, -5.713], [-6.012, -4.02, -5.671], [-2.031, -12.02, -5.711], [-2.008, -8.025, -5.714], [-2.003, -4.023, -5.686], [1.985, -12.027, -5.682], [2.006, -10.03, -4.14], [2.006, -6.018, -4.14], [-6.018, -6.018, -4.14], [-2.006, -14.041, -4.14], [-2.006, -10.03, -4.14], [-2.006, -6.018, -4.14], [-2.006, -2.006, -4.14], [-4.012, -14.041, -2.588], [-4.012, -10.03, -2.588], [-4.012, -6.018, -2.588], [-4.012, -2.006, -2.588], [0.0, -10.03, -2.588], [0.0, -6.018, -2.588], [0.0, -2.006, -2.588], [-4.012, -12.035, -1.294], [-4.012, -8.024, -1.294], [-4.012, -4.012, -1.294], [0.0, -12.035, -1.294], [0.0, -8.024, -1.294], [0.0, -4.012, -1.294], [0.0, 0.0, -1.294], [2.006, -8.024, 0.0], [-6.018, -8.024, 0.0], [-6.018, -4.012, 0.0], [-2.006, -12.035, 0.0], [-2.006, -8.024, 0.0], [-2.006, -4.012, 0.0], [2.006, -12.035, 0.0], [2.006, -10.03, 1.552], [2.006, -6.018, 1.552], [-6.018, -6.018, 1.552], [-2.006, -14.041, 1.552], [-2.006, -10.03, 1.552], [-2.006, -6.018, 1.552], [-2.006, -2.006, 1.552], [-4.012, -14.041, 3.104], [-4.012, -10.03, 3.104], [-4.012, -6.018, 3.104], [-4.012, -2.006, 3.104], [0.0, -10.03, 3.104], [0.0, -6.018, 3.104], [0.0, -2.006, 3.104], [-4.012, -12.035, 4.398], [-4.012, -8.024, 4.398], [-4.012, -4.012, 4.398], [0.0, -12.035, 4.398], [0.0, -8.024, 4.398], [0.0, -4.012, 4.398], [0.0, 0.0, 4.398], [2.001, -8.057, 5.695], [-6.022, -7.976, 5.692], [-6.024, -3.976, 5.743], [-1.988, -12.119, 5.704], [-1.993, -8.049, 5.652], [-2.014, -4.006, 5.67], [1.991, -12.022, 5.706], [-1.839, -10.079, 7.156], [-2.027, -6.04, 7.171], [1.969, -6.006, 7.178], [-2.101, -2.01, 7.234], [2.003, -10.04, 7.306], [-6.016, -5.987, 7.301], [-2.012, -14.047, 7.412], [-3.916, -9.974, 8.545], [-0.1, -2.0, 8.768], [-0.042, -6.103, 8.711], [-3.944, -5.922, 8.806], [-4.096, -13.972, 8.968], [0.026, -14.013, 8.984], [0.006, -10.031, 8.967], [-3.864, -8.018, 9.862], [-0.116, -4.074, 9.949], [3.961, -12.073, 10.201], [-4.101, -11.7, 10.123], [0.068, -7.959, 10.223], [0.089, -11.986, 10.391], [-3.91, -4.003, 10.344], [-1.906, -10.226, 10.806], [-6.005, -8.33, 10.869], [-1.86, -1.609, 11.167], [-6.041, -4.66, 11.225], [-4.421, -13.843, 11.526], [-1.836, -7.773, 11.631], [-1.83, -4.031, 11.562], [-2.354, -12.481, 11.638], [2.01, -7.425, 11.509], [-0.535, -13.756, 12.098], [2.068, -11.527, 12.104], [-3.904, -8.588, 12.224], [-6.176, -6.67, 12.383], [1.571, -5.452, 12.826], [0.015, -10.729, 12.847], [-1.464, -5.855, 12.984], [0.077, -0.448, 13.033], [-5.184, -4.093, 13.246], [-2.888, -11.018, 13.3], [-0.604, -3.339, 13.594], [-1.518, -8.628, 13.806], [-2.897, -13.882, 13.82], [2.522, -8.02, 13.751], [0.682, -8.991, 13.948], [-2.551, -1.259, 13.963], [-5.578, -7.742, 14.113], [-4.374, -2.328, 14.158], [-3.87, -6.559, 14.163], [2.354, -10.69, 14.434], [-2.991, -3.924, 14.792], [-4.356, -9.314, 14.868], [-0.815, -4.992, 14.896], [-3.424, -15.639, 14.9], [0.354, -7.058, 15.033], [-2.018, -10.392, 15.092], [-6.332, -5.838, 15.117], [-0.896, -12.459, 15.112], [1.189, -4.502, 15.608], [0.012, -9.921, 15.696], [-5.448, -3.183, 15.81], [-4.303, -5.242, 15.798], [-5.682, -10.604, 15.782], [1.218, -11.986, 15.715], [-1.989, -6.264, 16.114], [-3.412, -11.688, 15.958], [-0.673, -0.899, 15.968], [-2.393, -9.023, 16.684], [-3.882, -14.348, 16.59], [-1.1, -3.678, 16.701], [0.595, -2.54, 16.892], [-0.708, -7.85, 16.889], [-2.17, -13.223, 16.898], [-4.584, -7.142, 16.885], [2.07, -8.46, 16.731], [-3.223, -1.804, 16.811], [-4.963, -9.916, 17.676], [1.687, -11.22, 17.624], [-3.643, -4.564, 17.688], [-6.396, -4.9, 17.756], [0.325, -6.213, 17.727], [-1.116, -11.561, 17.713], [-6.732, -7.7, 18.558], [-0.003, -9.014, 18.522], [-1.417, -14.307, 18.545], [-3.952, -8.246, 18.596], [2.593, -9.492, 18.551], [-2.621, -2.908, 18.553], [-0.885, -1.773, 18.679], [-2.164, -7.179, 18.813], [-3.637, -12.471, 18.72], [-1.359, -4.541, 19.381], [-2.663, -9.878, 19.333], [-4.015, -15.187, 19.302], [0.959, -5.59, 19.624], [-0.392, -10.875, 19.567], [-5.805, -4.133, 19.616], [-4.546, -6.304, 19.72], [2.052, -7.573, 19.813], [0.721, -12.902, 19.634]]}}, {"contact_face": "(310)", "contact_strains_percent": [5.6, -0.9], "area_angstrom2": 112.7, "formula": "Al26B28In28P53Pd78", "electron_barrier_eV": 1.1, "hole_barrier_eV": 1.13, "interface_energy_J_per_m2": 0.61, "depth_of_the_deepest_atom_whose_bonding_differs_from_the_bulks_angstrom": 4.1, "k_mesh": [6, 2, 1], "largest_force_eV_per_angstrom": 0.065, "relaxation_settled": true, "thickest_mixed_layer_angstrom": 2.0, "contact_atoms": 106, "contact_atoms_over_3.6_angstrom_from_the_semiconductors": 59, "structure_from_the_learned_potential": {"lattice_angstrom": [[4.012, 4.012, 0.0], [-16.047, 12.035, 0.0], [-0.518, 2.555, 33.493]], "species": ["Pd", "Pd", "Pd", "Pd", "B", "B", "Pd", "B", "Pd", "B", "B", "Pd", "Pd", "Pd", "Pd", "Pd", "Pd", "B", "B", "Pd", "Pd", "B", "Pd", "Pd", "Pd", "Pd", "Pd", "Pd", "P", "Pd", "Pd", "P", "Pd", "P", "P", "Pd", "Pd", "In", "In", "In", "In", "In", "In", "In", "P", "P", "P", "P", "P", "P", "P", "Al", "Al", "Al", "Al", "Al", "Al", "Al", "P", "P", "P", "P", "P", "P", "P", "In", "In", "In", "In", "In", "In", "In", "P", "P", "P", "P", "P", "P", "P", "Al", "Al", "Al", "Al", "Al", "Al", "Al", "P", "P", "P", "P", "P", "P", "P", "In", "In", "In", "In", "In", "In", "In", "P", "P", "P", "P", "P", "P", "P", "Al", "Al", "Al", "Al", "Al", "Al", "Al", "P", "P", "P", "P", "P", "P", "P", "In", "In", "In", "In", "In", "In", "In", "P", "P", "P", "P", "P", "P", "Pd", "Pd", "P", "Al", "Al", "Al", "Pd", "Pd", "Al", "Pd", "Pd", "Pd", "Pd", "Pd", "Al", "Pd", "B", "Pd", "Pd", "B", "Pd", "B", "B", "Pd", "Pd", "Pd", "Pd", "Pd", "Pd", "B", "B", "Pd", "Pd", "B", "B", "Pd", "Pd", "Pd", "Pd", "B", "B", "Pd", "Pd", "Pd", "Pd", "Pd", "Pd", "Pd", "Pd", "B", "B", "Pd", "Pd", "Pd", "Pd", "Pd", "Pd", "B", "B", "B", "B", "Pd", "Pd", "Pd", "Pd", "Pd", "Pd", "B", "B", "Pd", "Pd", "Pd", "Pd", "Pd", "Pd", "Pd", "Pd", "B", "B"], "cartesian_positions_angstrom": [[-6.328, 7.19, -14.861], [-6.428, 10.044, -14.82], [1.527, 4.085, -14.709], [-14.328, 13.216, -14.618], [-11.901, 10.361, -14.519], [-8.556, 10.411, -14.521], [-3.806, 8.75, -14.386], [-8.373, 6.794, -14.402], [-11.913, 14.893, -14.074], [-0.393, 0.891, -14.241], [-3.256, 3.917, -14.126], [-3.83, 6.021, -14.017], [-11.799, 12.215, -13.577], [-1.26, 4.78, -13.528], [-1.296, 7.592, -13.511], [-9.428, 13.764, -13.257], [-10.299, 9.936, -13.227], [-5.159, 7.75, -13.157], [-13.246, 13.772, -12.855], [-2.694, 2.202, -12.987], [-7.957, 8.413, -12.919], [0.581, 4.23, -12.807], [-7.913, 11.316, -12.717], [0.036, 2.244, -12.589], [-5.168, 10.036, -12.339], [-6.254, 5.986, -12.343], [2.511, 3.75, -12.054], [-14.354, 12.189, -12.024], [-10.076, 11.978, -11.742], [-3.264, 4.467, -11.669], [-3.727, 7.47, -11.599], [-9.978, 8.209, -11.589], [-11.89, 13.542, -11.174], [-6.206, 8.144, -11.369], [-1.469, 8.056, -11.218], [0.027, 4.526, -10.814], [-8.205, 12.866, -10.494], [-1.927, 2.358, -10.316], [1.728, 2.132, -10.012], [-13.97, 10.885, -9.819], [-9.87, 10.275, -9.795], [-2.092, 5.908, -9.77], [-5.932, 10.278, -9.73], [-5.967, 6.094, -9.628], [0.103, 5.93, -8.417], [-12.086, 14.048, -8.502], [-0.162, 2.002, -8.358], [-12.014, 10.037, -8.321], [-7.945, 10.051, -8.202], [-7.999, 6.048, -8.156], [-3.979, 6.035, -8.108], [0.017, 3.984, -7.037], [3.958, 3.986, -7.091], [-12.051, 12.12, -7.075], [-3.972, 3.912, -7.023], [-8.045, 12.085, -6.956], [-8.006, 8.049, -6.91], [-3.973, 8.038, -6.879], [-14.066, 12.035, -5.759], [-10.039, 8.04, -5.681], [-10.067, 12.043, -5.712], [-1.943, 8.015, -5.677], [-6.002, 8.034, -5.654], [2.006, 3.993, -5.707], [-1.983, 4.002, -5.706], [-10.03, 14.041, -4.14], [-6.018, 10.03, -4.14], [-10.03, 10.03, -4.14], [-2.006, 6.018, -4.14], [-6.018, 6.018, -4.14], [-14.041, 14.041, -4.14], [-2.006, 2.006, -4.14], [-12.035, 10.03, -2.588], [-4.012, 10.03, -2.588], [-8.024, 10.03, -2.588], [0.0, 6.018, -2.588], [-4.012, 6.018, -2.588], [-12.035, 14.041, -2.588], [0.0, 2.006, -2.588], [-12.035, 12.035, -1.294], [-8.024, 8.024, -1.294], [-8.024, 12.035, -1.294], [-4.012, 4.012, -1.294], [-4.012, 8.024, -1.294], [0.0, 0.0, -1.294], [0.0, 4.012, -1.294], [-14.041, 12.035, 0.0], [-10.03, 8.024, 0.0], [-10.03, 12.035, 0.0], [-2.006, 8.024, 0.0], [-6.018, 8.024, 0.0], [2.006, 4.012, 0.0], [-2.006, 4.012, 0.0], [-10.03, 14.041, 1.552], [-6.018, 10.03, 1.552], [-10.03, 10.03, 1.552], [-2.006, 6.018, 1.552], [-6.018, 6.018, 1.552], [-14.041, 14.041, 1.552], [-2.006, 2.006, 1.552], [-12.035, 10.03, 3.104], [-4.012, 10.03, 3.104], [-8.024, 10.03, 3.104], [0.0, 6.018, 3.104], [-4.012, 6.018, 3.104], [-12.035, 14.041, 3.104], [0.0, 2.006, 3.104], [-12.035, 12.035, 4.398], [-8.024, 8.024, 4.398], [-8.024, 12.035, 4.398], [-4.012, 4.012, 4.398], [-4.012, 8.024, 4.398], [0.0, 0.0, 4.398], [0.0, 4.012, 4.398], [-14.048, 11.959, 5.718], [-10.024, 8.07, 5.715], [-10.014, 12.055, 5.721], [-2.009, 8.053, 5.624], [-6.025, 8.129, 5.714], [2.007, 3.922, 5.698], [-2.007, 4.006, 5.664], [-2.054, 1.962, 7.139], [-6.161, 6.055, 7.132], [-2.011, 6.066, 7.139], [-6.214, 10.139, 7.404], [-13.968, 13.951, 7.27], [-10.073, 10.101, 7.402], [-9.866, 14.032, 7.416], [-11.891, 8.718, 8.794], [-0.088, 1.89, 8.73], [-4.049, 6.048, 8.606], [-0.05, 5.976, 8.703], [-7.968, 6.172, 8.911], [-11.955, 13.322, 8.875], [-9.734, 7.889, 9.75], [-12.004, 11.012, 9.396], [-8.035, 9.599, 9.474], [-3.712, 4.081, 9.858], [-4.583, 8.1, 9.822], [-0.31, 3.895, 9.952], [-6.926, 7.744, 10.408], [-13.897, 14.14, 10.082], [3.352, 4.298, 10.443], [-14.644, 10.764, 10.341], [-6.18, 4.887, 10.428], [-8.495, 12.796, 11.048], [-3.573, 6.266, 11.131], [-0.503, 6.257, 11.255], [-11.599, 12.68, 11.325], [-9.964, 10.3, 11.334], [-10.521, 8.28, 11.706], [-2.04, 3.978, 11.713], [-7.198, 10.224, 11.6], [-12.878, 10.786, 11.674], [1.1, 4.011, 11.921], [-2.45, 1.999, 11.841], [-4.808, 4.736, 12.016], [-0.481, 1.682, 12.456], [-4.677, 8.699, 12.253], [-12.497, 14.767, 12.473], [-8.748, 7.61, 12.451], [-14.106, 12.391, 12.636], [-6.156, 6.321, 12.799], [-6.72, 8.453, 12.814], [1.569, 2.392, 13.237], [-2.105, 7.586, 13.124], [-10.001, 13.679, 13.136], [-1.472, 5.549, 13.345], [-9.486, 11.607, 13.069], [-11.425, 8.31, 13.573], [-11.591, 11.262, 13.425], [-3.596, 5.178, 13.698], [-3.329, 2.227, 13.73], [-7.566, 5.37, 14.099], [-15.386, 11.399, 14.212], [-8.885, 9.88, 14.099], [-0.737, 3.787, 14.305], [-5.886, 9.892, 14.329], [2.332, 3.963, 14.564], [-7.445, 7.552, 14.81], [0.791, 1.468, 14.944], [-4.442, 7.596, 14.931], [-12.342, 13.641, 15.096], [-9.738, 8.055, 14.999], [-1.761, 2.134, 15.234], [-9.768, 12.251, 15.486], [-1.669, 6.188, 15.503], [-5.93, 5.121, 15.482], [-13.786, 11.138, 15.57], [-11.233, 9.851, 15.896], [-3.139, 3.786, 16.027], [-3.816, 5.85, 15.952], [-11.777, 11.874, 16.016], [-6.633, 9.052, 16.323], [1.47, 3.082, 16.508], [0.848, 5.117, 16.474], [-7.194, 11.164, 16.274], [-4.553, 9.782, 16.746], [3.507, 3.822, 17.008], [-0.615, 2.7, 16.958], [-8.748, 8.778, 16.781], [-0.557, 6.811, 17.267], [-8.527, 12.779, 17.157], [-6.025, 7.3, 17.34], [-13.968, 13.332, 17.571], [-3.048, 7.351, 17.483], [-10.87, 13.654, 17.738], [-4.627, 4.96, 17.898], [-12.451, 11.035, 18.073], [-1.555, 5.118, 18.154], [-9.609, 11.087, 18.063], [-6.956, 5.505, 18.145], [-15.082, 11.751, 18.462]]}, "structure_relaxed_in_r2scan": {"lattice_angstrom": [[4.012, 4.012, 0.0], [-16.047, 12.035, 0.0], [-0.534, 2.563, 33.512]], "species": ["Pd", "Pd", "Pd", "Pd", "B", "B", "Pd", "B", "Pd", "B", "B", "Pd", "Pd", "Pd", "Pd", "Pd", "Pd", "B", "B", "Pd", "Pd", "B", "Pd", "Pd", "Pd", "Pd", "Pd", "Pd", "P", "Pd", "Pd", "P", "Pd", "P", "P", "Pd", "Pd", "In", "In", "In", "In", "In", "In", "In", "P", "P", "P", "P", "P", "P", "P", "Al", "Al", "Al", "Al", "Al", "Al", "Al", "P", "P", "P", "P", "P", "P", "P", "In", "In", "In", "In", "In", "In", "In", "P", "P", "P", "P", "P", "P", "P", "Al", "Al", "Al", "Al", "Al", "Al", "Al", "P", "P", "P", "P", "P", "P", "P", "In", "In", "In", "In", "In", "In", "In", "P", "P", "P", "P", "P", "P", "P", "Al", "Al", "Al", "Al", "Al", "Al", "Al", "P", "P", "P", "P", "P", "P", "P", "In", "In", "In", "In", "In", "In", "In", "P", "P", "P", "P", "P", "P", "Pd", "Pd", "P", "Al", "Al", "Al", "Pd", "Pd", "Al", "Pd", "Pd", "Pd", "Pd", "Pd", "Al", "Pd", "B", "Pd", "Pd", "B", "Pd", "B", "B", "Pd", "Pd", "Pd", "Pd", "Pd", "Pd", "B", "B", "Pd", "Pd", "B", "B", "Pd", "Pd", "Pd", "Pd", "B", "B", "Pd", "Pd", "Pd", "Pd", "Pd", "Pd", "Pd", "Pd", "B", "B", "Pd", "Pd", "Pd", "Pd", "Pd", "Pd", "B", "B", "B", "B", "Pd", "Pd", "Pd", "Pd", "Pd", "Pd", "B", "B", "Pd", "Pd", "Pd", "Pd", "Pd", "Pd", "Pd", "Pd", "B", "B"], "cartesian_positions_angstrom": [[-6.301, 7.176, -14.827], [-6.436, 10.063, -14.83], [1.474, 4.093, -14.753], [-14.336, 13.273, -14.624], [-11.878, 10.375, -14.546], [-8.544, 10.422, -14.539], [-3.837, 8.745, -14.376], [-8.329, 6.793, -14.336], [-11.919, 14.904, -14.088], [-0.389, 0.898, -14.222], [-3.253, 3.946, -14.142], [-3.792, 6.019, -13.94], [-11.785, 12.216, -13.551], [-1.23, 4.78, -13.474], [-1.286, 7.602, -13.503], [-9.411, 13.767, -13.276], [-10.258, 9.929, -13.217], [-5.218, 7.812, -13.115], [-13.229, 13.786, -12.848], [-2.661, 2.239, -13.041], [-7.9, 8.436, -12.838], [0.632, 4.28, -12.794], [-7.887, 11.386, -12.767], [0.053, 2.3, -12.597], [-5.215, 10.079, -12.365], [-6.266, 5.976, -12.326], [2.556, 3.822, -12.082], [-14.388, 12.221, -12.062], [-10.058, 11.987, -11.719], [-3.245, 4.445, -11.64], [-3.719, 7.553, -11.598], [-9.976, 8.227, -11.51], [-11.919, 13.509, -11.142], [-6.132, 8.114, -11.266], [-1.447, 8.022, -11.184], [0.07, 4.536, -10.791], [-8.186, 12.865, -10.5], [-1.88, 2.348, -10.322], [1.72, 2.211, -10.036], [-13.961, 10.901, -9.873], [-9.915, 10.286, -9.778], [-2.086, 5.92, -9.76], [-5.953, 10.266, -9.717], [-6.004, 6.039, -9.608], [0.116, 5.921, -8.418], [-12.072, 14.045, -8.504], [-0.146, 1.993, -8.355], [-12.049, 10.026, -8.317], [-7.977, 10.05, -8.21], [-8.028, 6.026, -8.136], [-3.996, 6.013, -8.112], [0.018, 3.978, -7.033], [3.968, 3.978, -7.094], [-12.063, 12.114, -7.073], [-3.979, 3.894, -7.026], [-8.06, 12.074, -6.95], [-8.024, 8.042, -6.911], [-3.993, 8.012, -6.872], [-14.068, 12.037, -5.749], [-10.053, 8.039, -5.678], [-10.08, 12.041, -5.71], [-1.954, 8.013, -5.679], [-6.022, 8.032, -5.651], [2.011, 3.992, -5.708], [-1.986, 3.999, -5.705], [-10.03, 14.041, -4.14], [-6.018, 10.03, -4.14], [-10.03, 10.03, -4.14], [-2.006, 6.018, -4.14], [-6.018, 6.018, -4.14], [-14.041, 14.041, -4.14], [-2.006, 2.006, -4.14], [-12.035, 10.03, -2.588], [-4.012, 10.03, -2.588], [-8.024, 10.03, -2.588], [0.0, 6.018, -2.588], [-4.012, 6.018, -2.588], [-12.035, 14.041, -2.588], [0.0, 2.006, -2.588], [-12.035, 12.035, -1.294], [-8.024, 8.024, -1.294], [-8.024, 12.035, -1.294], [-4.012, 4.012, -1.294], [-4.012, 8.024, -1.294], [0.0, 0.0, -1.294], [0.0, 4.012, -1.294], [-14.041, 12.035, 0.0], [-10.03, 8.024, 0.0], [-10.03, 12.035, 0.0], [-2.006, 8.024, 0.0], [-6.018, 8.024, 0.0], [2.006, 4.012, 0.0], [-2.006, 4.012, 0.0], [-10.03, 14.041, 1.552], [-6.018, 10.03, 1.552], [-10.03, 10.03, 1.552], [-2.006, 6.018, 1.552], [-6.018, 6.018, 1.552], [-14.041, 14.041, 1.552], [-2.006, 2.006, 1.552], [-12.035, 10.03, 3.104], [-4.012, 10.03, 3.104], [-8.024, 10.03, 3.104], [0.0, 6.018, 3.104], [-4.012, 6.018, 3.104], [-12.035, 14.041, 3.104], [0.0, 2.006, 3.104], [-12.035, 12.035, 4.398], [-8.024, 8.024, 4.398], [-8.024, 12.035, 4.398], [-4.012, 4.012, 4.398], [-4.012, 8.024, 4.398], [0.0, 0.0, 4.398], [0.0, 4.012, 4.398], [-14.042, 11.964, 5.719], [-10.016, 8.068, 5.718], [-10.014, 12.034, 5.711], [-2.01, 8.036, 5.64], [-6.027, 8.143, 5.7], [2.0, 3.927, 5.698], [-2.014, 3.994, 5.671], [-2.081, 1.954, 7.171], [-6.159, 6.066, 7.103], [-2.019, 6.039, 7.163], [-6.197, 10.13, 7.394], [-13.979, 13.953, 7.275], [-9.989, 10.079, 7.401], [-9.87, 14.012, 7.372], [-11.894, 8.774, 8.695], [-0.1, 1.85, 8.724], [-4.079, 6.054, 8.603], [-0.084, 5.897, 8.762], [-7.981, 6.212, 8.862], [-11.93, 13.383, 8.846], [-9.715, 7.96, 9.784], [-11.933, 11.053, 9.335], [-8.035, 9.697, 9.402], [-3.849, 4.055, 9.861], [-4.589, 8.146, 9.822], [-0.324, 3.773, 10.054], [-6.951, 7.809, 10.348], [-13.894, 14.107, 10.082], [3.48, 4.194, 10.406], [-14.522, 10.735, 10.354], [-6.21, 5.003, 10.437], [-8.421, 12.816, 11.005], [-3.56, 6.324, 11.102], [-0.493, 6.122, 11.299], [-11.531, 12.642, 11.285], [-9.984, 10.368, 11.419], [-10.514, 8.291, 11.717], [-2.172, 3.994, 11.693], [-7.202, 10.22, 11.609], [-12.845, 10.793, 11.733], [1.255, 4.005, 11.915], [-2.464, 2.014, 11.93], [-4.8, 4.84, 11.999], [-0.441, 1.799, 12.272], [-4.69, 8.725, 12.268], [-12.425, 14.71, 12.457], [-8.734, 7.66, 12.469], [-14.142, 12.408, 12.631], [-6.177, 6.398, 12.799], [-6.726, 8.516, 12.88], [1.64, 2.384, 13.253], [-2.068, 7.646, 13.073], [-9.937, 13.666, 13.154], [-1.491, 5.6, 13.351], [-9.468, 11.603, 13.161], [-11.392, 8.324, 13.596], [-11.6, 11.33, 13.487], [-3.612, 5.281, 13.682], [-3.344, 2.26, 13.777], [-7.525, 5.318, 14.047], [-15.439, 11.444, 14.215], [-8.832, 9.901, 14.168], [-0.782, 3.835, 14.288], [-5.836, 9.91, 14.377], [2.385, 3.976, 14.554], [-7.447, 7.556, 14.844], [0.722, 1.539, 14.902], [-4.458, 7.605, 14.968], [-12.378, 13.658, 15.14], [-9.725, 8.07, 15.029], [-1.742, 2.178, 15.247], [-9.78, 12.219, 15.54], [-1.695, 6.214, 15.516], [-5.952, 5.12, 15.473], [-13.87, 11.152, 15.568], [-11.248, 9.814, 15.912], [-3.204, 3.825, 16.019], [-3.82, 5.881, 15.959], [-11.836, 11.792, 15.774], [-6.627, 9.062, 16.307], [1.447, 3.108, 16.507], [0.857, 5.131, 16.449], [-7.162, 11.15, 16.331], [-4.526, 9.811, 16.822], [3.503, 3.853, 17.028], [-0.635, 2.754, 16.957], [-8.754, 8.786, 16.813], [-0.616, 6.861, 17.282], [-8.565, 12.79, 17.204], [-6.036, 7.364, 17.376], [-14.023, 13.41, 17.627], [-2.994, 7.413, 17.547], [-10.852, 13.701, 17.772], [-4.625, 5.052, 17.894], [-12.458, 11.124, 17.984], [-1.561, 5.11, 18.129], [-9.598, 11.054, 18.125], [-6.959, 5.545, 18.234], [-15.099, 11.786, 18.491]]}}, {"contact_face": "(11-1)", "contact_strains_percent": [5.3, -4.8], "area_angstrom2": 96.6, "formula": "Al24B21In30P54Pd63", "electron_barrier_eV": 1.25, "hole_barrier_eV": 0.98, "interface_energy_J_per_m2": 0.65, "k_mesh": [4, 2, 1], "largest_force_eV_per_angstrom": 0.043, "relaxation_settled": true, "thickest_mixed_layer_angstrom": 2.1, "contact_atoms": 84, "contact_atoms_over_3.6_angstrom_from_the_semiconductors": 45, "structure_from_the_learned_potential": {"lattice_angstrom": [[8.024, 0.0, 0.0], [0.0, 12.035, 0.0], [1.82, 3.645, 37.111]], "species": ["B", "B", "Pd", "Pd", "B", "B", "Pd", "Pd", "Pd", "Pd", "Pd", "Pd", "B", "Pd", "Pd", "Pd", "Pd", "P", "B", "Pd", "Pd", "Pd", "Pd", "P", "Pd", "P", "Pd", "Pd", "P", "P", "P", "Pd", "In", "In", "In", "In", "In", "In", "P", "P", "P", "P", "P", "P", "Al", "Al", "Al", "Al", "Al", "Al", "P", "P", "P", "P", "P", "P", "In", "In", "In", "In", "In", "In", "P", "P", "P", "P", "P", "P", "Al", "Al", "Al", "Al", "Al", "Al", "P", "P", "P", "P", "P", "P", "In", "In", "In", "In", "In", "In", "P", "P", "P", "P", "P", "P", "Al", "Al", "Al", "Al", "Al", "Al", "P", "P", "P", "P", "P", "P", "In", "In", "In", "In", "In", "In", "P", "P", "P", "P", "P", "P", "Al", "Al", "Al", "Al", "Al", "Al", "P", "P", "P", "P", "P", "P", "In", "In", "In", "In", "In", "Pd", "Pd", "Pd", "In", "Pd", "B", "B", "Pd", "Pd", "Pd", "Pd", "Pd", "B", "Pd", "Pd", "Pd", "Pd", "Pd", "Pd", "Pd", "Pd", "B", "B", "Pd", "Pd", "B", "B", "Pd", "Pd", "Pd", "Pd", "B", "B", "Pd", "Pd", "B", "B", "Pd", "Pd", "Pd", "Pd", "Pd", "Pd", "Pd", "Pd", "Pd", "Pd", "Pd", "Pd", "B", "B", "Pd", "Pd", "B", "B", "Pd", "Pd", "Pd", "Pd"], "cartesian_positions_angstrom": [[7.732, 10.802, -15.324], [3.894, 4.925, -15.178], [7.565, 8.61, -15.173], [3.759, 2.58, -15.062], [6.039, 2.295, -15.063], [1.864, 8.244, -14.801], [0.15, 5.656, -14.766], [4.126, 11.555, -14.627], [1.582, 0.835, -14.745], [5.5, 6.937, -14.533], [6.773, 0.425, -14.372], [2.813, 6.395, -14.159], [3.308, 1.12, -13.607], [3.059, 9.272, -13.313], [7.363, 3.055, -13.35], [0.26, 10.478, -13.219], [4.437, 4.468, -13.081], [6.615, 8.325, -12.994], [0.623, 4.829, -12.93], [0.837, 7.762, -12.869], [5.0, 1.632, -12.52], [5.52, 10.42, -12.499], [2.126, 2.549, -12.519], [0.347, 0.809, -12.606], [6.873, 5.874, -12.302], [2.368, 4.884, -12.156], [2.528, 11.856, -12.109], [4.799, 7.816, -11.665], [6.548, 0.156, -11.516], [5.983, 3.78, -11.469], [2.482, 8.355, -11.264], [0.314, 3.951, -10.89], [2.161, 1.556, -9.997], [5.817, 9.696, -9.917], [2.034, 6.173, -9.896], [1.967, 10.408, -9.845], [5.944, 6.232, -9.811], [6.044, 1.947, -9.646], [7.915, 10.022, -8.403], [0.004, 6.05, -8.33], [0.176, 2.016, -8.345], [3.972, 5.992, -8.24], [3.979, 1.988, -8.237], [3.951, 10.074, -8.227], [8.003, 12.016, -7.044], [-0.001, 8.064, -7.019], [0.054, 4.027, -7.032], [3.981, 8.041, -6.979], [4.024, 4.007, -6.964], [4.028, 12.031, -6.929], [6.043, 0.012, -5.682], [6.062, 4.004, -5.718], [6.014, 8.025, -5.709], [1.979, -0.009, -5.702], [2.019, 4.013, -5.686], [1.982, 8.027, -5.69], [6.018, 10.03, -4.14], [6.018, 2.006, -4.14], [6.018, 6.018, -4.14], [2.006, 10.03, -4.14], [2.006, 2.006, -4.14], [2.006, 6.018, -4.14], [0.0, 10.03, -2.588], [0.0, 2.006, -2.588], [0.0, 6.018, -2.588], [4.012, 10.03, -2.588], [4.012, 2.006, -2.588], [4.012, 6.018, -2.588], [0.0, 0.0, -1.294], [0.0, 4.012, -1.294], [0.0, 8.024, -1.294], [4.012, 12.035, -1.294], [4.012, 4.012, -1.294], [4.012, 8.024, -1.294], [6.018, 0.0, 0.0], [6.018, 4.012, 0.0], [6.018, 8.024, 0.0], [2.006, 0.0, 0.0], [2.006, 4.012, 0.0], [2.006, 8.024, 0.0], [6.018, 10.03, 1.552], [6.018, 2.006, 1.552], [6.018, 6.018, 1.552], [2.006, 10.03, 1.552], [2.006, 2.006, 1.552], [2.006, 6.018, 1.552], [0.0, 10.03, 3.104], [0.0, 2.006, 3.104], [0.0, 6.018, 3.104], [4.012, 10.03, 3.104], [4.012, 2.006, 3.104], [4.012, 6.018, 3.104], [0.0, 0.0, 4.398], [0.0, 4.012, 4.398], [0.0, 8.024, 4.398], [4.012, 12.035, 4.398], [4.012, 4.012, 4.398], [4.012, 8.024, 4.398], [6.017, -0.038, 5.748], [6.018, 3.941, 5.653], [6.021, 8.142, 5.662], [2.004, -0.056, 5.704], [2.008, 4.005, 5.681], [2.005, 8.039, 5.698], [6.035, 6.048, 7.008], [1.997, 1.979, 7.206], [2.026, 6.019, 7.232], [6.0, 1.981, 7.291], [1.989, 10.0, 7.336], [6.01, 10.03, 7.418], [4.143, 6.063, 8.614], [7.934, 6.015, 8.616], [3.952, 1.986, 8.813], [0.031, 2.01, 8.802], [3.952, 9.984, 8.982], [0.033, 9.986, 8.994], [4.103, 4.105, 9.923], [7.919, 4.086, 9.988], [4.066, 7.861, 10.186], [7.984, 7.818, 10.154], [0.042, 0.073, 10.217], [3.923, 0.026, 10.234], [2.003, 4.812, 10.944], [5.997, 3.715, 11.31], [2.004, 7.07, 11.279], [5.994, 0.016, 11.433], [6.042, 7.776, 11.54], [1.975, 0.291, 11.628], [6.431, 9.982, 12.811], [1.627, 10.269, 13.076], [2.634, 3.78, 13.105], [5.791, 5.028, 13.402], [5.875, 1.693, 13.358], [2.792, 7.909, 13.354], [1.852, 1.254, 13.906], [5.816, 7.57, 13.988], [0.518, 6.562, 13.951], [7.72, 11.674, 14.709], [0.505, 2.573, 14.698], [4.128, 8.325, 14.922], [3.712, 5.761, 14.844], [0.06, 8.956, 15.064], [4.092, 2.814, 15.03], [5.391, 10.156, 15.274], [1.319, 4.394, 15.313], [1.678, 11.715, 15.36], [6.803, 3.431, 15.304], [2.712, 9.735, 15.536], [5.82, 0.914, 16.163], [1.876, 7.094, 16.3], [7.105, 6.388, 16.374], [3.164, 0.391, 16.518], [0.65, 1.625, 16.508], [4.645, 7.641, 16.755], [6.676, 11.097, 16.755], [2.819, 5.148, 16.785], [4.996, 4.718, 17.039], [0.903, 10.858, 17.172], [4.91, 2.58, 17.074], [0.871, 8.704, 17.114], [2.819, 3.126, 17.452], [6.839, 9.108, 17.502], [4.764, 10.766, 17.976], [0.775, 4.841, 17.954], [6.752, 5.28, 18.17], [2.753, 11.278, 18.363], [6.79, 3.009, 18.229], [2.729, 9.03, 18.39], [0.885, 2.695, 18.427], [4.892, 8.708, 18.64], [7.048, 0.129, 18.662], [3.138, 6.149, 18.662], [0.507, 7.482, 18.857], [4.541, 1.464, 18.853], [1.765, 0.878, 19.188], [5.826, 6.847, 19.222], [4.763, 4.136, 19.829], [0.754, 10.199, 19.875], [6.067, 9.66, 20.175], [1.964, 3.579, 20.083], [7.415, 4.867, 20.328], [3.424, 10.906, 20.429], [5.555, 2.318, 20.554], [1.689, 8.332, 20.424], [7.739, 2.018, 20.649], [3.898, 8.043, 20.74], [7.656, 11.733, 20.716], [3.892, 5.845, 20.68], [1.795, 6.293, 21.044], [5.703, 0.264, 21.156], [3.555, 1.82, 21.497], [7.708, 7.934, 21.574]]}, "structure_relaxed_in_r2scan": {"lattice_angstrom": [[8.024, 0.0, 0.0], [0.0, 12.035, 0.0], [1.811, 3.658, 37.129]], "species": ["B", "B", "Pd", "Pd", "B", "B", "Pd", "Pd", "Pd", "Pd", "Pd", "Pd", "B", "Pd", "Pd", "Pd", "Pd", "P", "B", "Pd", "Pd", "Pd", "Pd", "P", "Pd", "P", "Pd", "Pd", "P", "P", "P", "Pd", "In", "In", "In", "In", "In", "In", "P", "P", "P", "P", "P", "P", "Al", "Al", "Al", "Al", "Al", "Al", "P", "P", "P", "P", "P", "P", "In", "In", "In", "In", "In", "In", "P", "P", "P", "P", "P", "P", "Al", "Al", "Al", "Al", "Al", "Al", "P", "P", "P", "P", "P", "P", "In", "In", "In", "In", "In", "In", "P", "P", "P", "P", "P", "P", "Al", "Al", "Al", "Al", "Al", "Al", "P", "P", "P", "P", "P", "P", "In", "In", "In", "In", "In", "In", "P", "P", "P", "P", "P", "P", "Al", "Al", "Al", "Al", "Al", "Al", "P", "P", "P", "P", "P", "P", "In", "In", "In", "In", "In", "Pd", "Pd", "Pd", "In", "Pd", "B", "B", "Pd", "Pd", "Pd", "Pd", "Pd", "B", "Pd", "Pd", "Pd", "Pd", "Pd", "Pd", "Pd", "Pd", "B", "B", "Pd", "Pd", "B", "B", "Pd", "Pd", "Pd", "Pd", "B", "B", "Pd", "Pd", "B", "B", "Pd", "Pd", "Pd", "Pd", "Pd", "Pd", "Pd", "Pd", "Pd", "Pd", "Pd", "Pd", "B", "B", "Pd", "Pd", "B", "B", "Pd", "Pd", "Pd", "Pd"], "cartesian_positions_angstrom": [[7.777, 10.816, -15.346], [3.866, 4.846, -15.175], [7.608, 8.611, -15.168], [3.773, 2.545, -15.101], [6.036, 2.287, -15.076], [1.875, 8.267, -14.796], [0.154, 5.638, -14.76], [4.13, 11.55, -14.652], [1.578, 0.817, -14.713], [5.549, 6.898, -14.558], [6.77, 0.423, -14.357], [2.866, 6.428, -14.184], [3.332, 1.116, -13.616], [3.066, 9.29, -13.316], [7.254, 3.044, -13.347], [0.342, 10.483, -13.29], [4.461, 4.438, -13.106], [6.664, 8.24, -13.013], [0.609, 4.738, -12.946], [0.88, 7.74, -12.842], [4.94, 1.611, -12.444], [5.638, 10.367, -12.589], [2.094, 2.597, -12.591], [0.302, 0.747, -12.565], [6.872, 5.895, -12.296], [2.374, 4.946, -12.257], [2.5, 11.915, -12.08], [4.832, 7.824, -11.674], [6.495, 0.14, -11.456], [5.988, 3.841, -11.378], [2.553, 8.369, -11.241], [0.332, 3.94, -10.937], [2.106, 1.623, -10.03], [5.863, 9.737, -9.954], [1.973, 6.161, -9.944], [2.018, 10.431, -9.843], [5.922, 6.21, -9.8], [6.021, 1.988, -9.623], [7.95, 10.012, -8.414], [-0.017, 6.047, -8.317], [0.148, 1.999, -8.318], [3.921, 5.991, -8.272], [3.936, 1.99, -8.253], [3.995, 10.074, -8.243], [8.002, 11.994, -7.037], [0.004, 8.059, -7.017], [0.029, 4.021, -7.02], [3.978, 8.036, -6.996], [3.991, 4.009, -6.971], [4.022, 12.033, -6.937], [6.037, 0.012, -5.682], [6.032, 4.007, -5.719], [6.009, 8.024, -5.712], [1.979, -0.012, -5.698], [1.997, 4.013, -5.678], [1.986, 8.028, -5.69], [6.018, 10.03, -4.14], [6.018, 2.006, -4.14], [6.018, 6.018, -4.14], [2.006, 10.03, -4.14], [2.006, 2.006, -4.14], [2.006, 6.018, -4.14], [0.0, 10.03, -2.588], [0.0, 2.006, -2.588], [0.0, 6.018, -2.588], [4.012, 10.03, -2.588], [4.012, 2.006, -2.588], [4.012, 6.018, -2.588], [0.0, 0.0, -1.294], [0.0, 4.012, -1.294], [0.0, 8.024, -1.294], [4.012, 12.035, -1.294], [4.012, 4.012, -1.294], [4.012, 8.024, -1.294], [6.018, 0.0, 0.0], [6.018, 4.012, 0.0], [6.018, 8.024, 0.0], [2.006, 0.0, 0.0], [2.006, 4.012, 0.0], [2.006, 8.024, 0.0], [6.018, 10.03, 1.552], [6.018, 2.006, 1.552], [6.018, 6.018, 1.552], [2.006, 10.03, 1.552], [2.006, 2.006, 1.552], [2.006, 6.018, 1.552], [0.0, 10.03, 3.104], [0.0, 2.006, 3.104], [0.0, 6.018, 3.104], [4.012, 10.03, 3.104], [4.012, 2.006, 3.104], [4.012, 6.018, 3.104], [0.0, 0.0, 4.398], [0.0, 4.012, 4.398], [0.0, 8.024, 4.398], [4.012, 12.035, 4.398], [4.012, 4.012, 4.398], [4.012, 8.024, 4.398], [6.019, -0.039, 5.749], [6.019, 3.942, 5.653], [6.022, 8.142, 5.664], [2.004, -0.051, 5.71], [2.007, 4.006, 5.685], [2.004, 8.047, 5.702], [6.047, 6.045, 6.999], [1.996, 1.981, 7.206], [2.018, 6.024, 7.223], [6.008, 1.981, 7.285], [2.004, 10.005, 7.339], [6.029, 10.031, 7.415], [4.146, 6.06, 8.589], [7.931, 6.036, 8.626], [3.959, 1.978, 8.799], [0.029, 2.014, 8.802], [3.976, 9.986, 8.975], [0.047, 9.997, 8.997], [4.088, 4.095, 9.877], [7.915, 4.089, 9.968], [4.104, 7.855, 10.151], [7.999, 7.839, 10.169], [0.045, 0.084, 10.226], [3.948, 0.027, 10.227], [2.004, 4.837, 10.906], [5.97, 3.699, 11.284], [2.051, 7.088, 11.229], [6.004, 0.007, 11.456], [6.047, 7.793, 11.569], [1.997, 0.313, 11.607], [6.434, 10.005, 12.89], [1.636, 10.317, 13.084], [2.634, 3.811, 13.068], [5.744, 5.128, 13.29], [5.802, 1.728, 13.333], [2.368, 7.806, 13.428], [1.9, 1.296, 13.923], [5.689, 7.643, 14.065], [0.274, 6.34, 14.197], [7.777, 11.736, 14.735], [0.37, 2.367, 14.754], [3.772, 7.895, 14.934], [3.691, 5.731, 14.847], [0.076, 8.963, 15.103], [4.087, 2.865, 15.07], [5.478, 10.191, 15.381], [1.394, 4.16, 15.326], [1.746, 11.658, 15.327], [6.794, 3.468, 15.265], [2.845, 9.748, 15.485], [5.82, 0.948, 16.143], [1.897, 7.084, 16.29], [7.098, 6.572, 16.606], [3.185, 0.412, 16.479], [0.654, 1.604, 16.628], [4.657, 7.73, 16.767], [6.709, 11.16, 16.772], [2.791, 5.144, 16.821], [5.013, 4.782, 17.063], [0.971, 10.844, 17.159], [4.946, 2.627, 17.063], [0.811, 8.641, 17.137], [2.878, 3.131, 17.534], [6.861, 9.2, 17.624], [4.746, 10.804, 17.992], [0.787, 4.83, 17.929], [6.766, 5.262, 18.241], [2.739, 11.266, 18.376], [6.788, 3.028, 18.231], [2.711, 9.035, 18.414], [0.883, 2.727, 18.492], [4.856, 8.75, 18.69], [7.09, 0.121, 18.679], [3.124, 6.172, 18.69], [0.526, 7.462, 18.903], [4.607, 1.447, 18.83], [1.855, 0.918, 19.188], [5.803, 6.86, 19.23], [4.746, 4.121, 19.844], [0.746, 10.212, 19.905], [6.017, 9.691, 20.236], [1.955, 3.644, 20.121], [7.415, 4.852, 20.332], [3.437, 10.926, 20.45], [5.611, 2.314, 20.529], [1.697, 8.342, 20.45], [7.778, 2.015, 20.629], [3.886, 8.042, 20.746], [7.665, 11.755, 20.734], [3.874, 5.826, 20.69], [1.798, 6.308, 21.113], [5.732, 0.275, 21.191], [3.584, 1.831, 21.436], [7.69, 7.936, 21.543]]}}], "notes_on_the_results": {"notes": ["in cells 1 and 2 the two interfaces together are rich in the semiconductor's anions, as the search could choose among a face's endings and add atoms; a real contact with fewer to draw on could have another barrier", "in 3 of its 4 cells the two crystals have mixed, so the interface isn't abrupt: the barrier there is that of the mixed layer found, and not of the contact's own crystal and face, and the interface energy includes the heat of that reaction, as far as this thin cell and short search let it go", "the search could add or remove atoms at the chemical potentials given, as if from a reservoir, and the interface energy includes what that gained; had the two crystals been their only source, with pure elements left over or the alloy's proportions shifted, the same cells would give 0.86 J/m², or less if those elements reacted in turn", "along (001) this ordered alloy is a stack of pure planes, and the search tried only three of each face's four endings, so which parent compound's layer meets the contact, and a surplus of up to a plane, may come from that limit or from only a slight preference"]}, "run_times": ["structure search with the learned potential PET-MAD, 4 runs (192 to 223 atoms): 849 to 1,569 s each on 16 vCPUs (AMD EPYC, Intel Xeon).", "r²SCAN relaxation in our DFT code, 4 runs (192 to 223 atoms): 284 to 637 s each on 16 vCPUs (AMD EPYC).", "r²SCAN single point in our DFT code (223 atoms): 456 s on 60 vCPUs (AMD EPYC).", "r²SCAN single point in our DFT code, 2 runs (213 to 220 atoms): 142 to 287 s each on 60 vCPUs (AMD EPYC, Intel Xeon).", "r²SCAN single point in our DFT code (192 atoms): 205 s on 16 vCPUs (AMD EPYC)."]}